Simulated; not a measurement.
{"material": "amorphous SiO₂/largely crystalline HfO₂ with an oxide layer of 50% Dy and 50% Ga", "family": "dipole layers between amorphous silica and largely crystalline hafnia", "design": {"dopant": "Ga", "codopant": "Dy", "share": 50}, "added_cations_1e14_per_cm2": {"Dy": 3.63, "Ga": 3.63}, "method": "Learned potentials made this structure. NEP89 quenched the two films, and PET-MAD relaxed them, and then, with every mass set to 25 u, melted the middle of the stack at 5000 K, held it at 3200 K for 4.5 ps, cooled it to 1400 K in 9 ps and then to 100 K, and relaxed it. r²SCAN in our DFT code at 500 eV (PAW, Γ point, dipole correction) then relaxed it for up to 12 steps, towards 0.12 eV/Å. Atoms tagged 0 stayed where the potentials put them, and those tagged 2 moved as one body. The undoped stacks' and crystalline oxides' values were calculated beforehand in our DFT code, with the same PAW files. A threshold shift is the vacuum step of a blank, which is the same stack with a layer of HfO₂, less this stack's. The learned potential is poor for open 4f shells, so it melted Y in place of Dy, and only the DFT relaxation tells the two apart. There Dy is trivalent, with its 4f electrons held in the core, so their levels are left out of the gap.", "check_against_measurements": "This method missed its check: for six elements, differences between mean shifts were 0.32 V off, where 0.25 was allowed and predicting no change gives 0.44. That supports a large change's direction, and not its size. The other quantities are unchecked. Measured with Dy alone, in other stacks: about −0.25 V from a 1 nm cap, of which an unknown share reached the interface (Van Elshocht et al., Journal of Vacuum Science and Technology B 27, 209, 2009). No measured shift was compared for Ga.", "limits": "There is no silicon channel, gate metal or fixed charge, and the layer was put at the interface by hand. The potentials have no explicit long-range electrostatics. PET-MAD's energies favour large dipoles more than r²SCAN's do, so it probably exaggerates differences between layers. The slab's free faces can set its gap. The melt's height is fixed by an assumed volume for each oxide, which the added thickness mostly repeats.", "note": "This is one small glass. Its step scatters from glass to glass by 0.6 to 1.2 V, depending on the layer, so only the mean of many is a prediction. A state's shares are as our DFT code divides it among the atoms, and another division would give other shares.", "caution": "Some of these results are doubtful; see the notes after them.", "zero_of_the_shifts": "The blank only adds HfO₂ to HfO₂, which should shift nothing, yet its vacuum step lies 0.26 ± 0.05 V from that of the stack with no layer, for an unknown cause. So the zero of these shifts is unsure by about that much, and those from the blank were mostly more negative than the measured ones. This layer's mean shift is negative from the blank and positive from the stack with no layer, so the calculation doesn't show which way it moves a threshold.", "threshold_shift_of_all_cells_V": {"mean": -0.204, "standard_error": 0.069, "cells": 127, "mean_from_the_stack_with_no_layer": 0.061}, "r2SCAN": {"vacuum_step_hafnia_less_silica_eV": -1.336, "slab_gap_eV": 4.268, "highest_filled_state_shares": {"O": 0.94, "Si": 0.0, "Hf": 0.03, "Dy": 0.01, "Ga": 0.02}, "lowest_empty_state_shares": {"O": 0.57, "Si": 0.03, "Hf": 0.24, "Dy": 0.04, "Ga": 0.11}, "threshold_shift_V": 0.106, "largest_force_left_eV_per_angstrom": 0.108, "dopants": {"Dy": {"effective_coordination_number": 5.3, "oxygen_bond_angstrom": 2.26, "share_of_its_oxygens_on_Si": 0.11, "share_of_its_oxygens_on_Hf": 0.79}, "Ga": {"effective_coordination_number": 3.98, "oxygen_bond_angstrom": 1.851, "share_of_its_oxygens_on_Si": 0.4, "share_of_its_oxygens_on_Hf": 0.47}}, "Si_O_Si_bridges": 45, "oxygens_on_one_Si": 6, "O_O_bonds": 0}, "structure_from_the_learned_potentials": {"cell_angstrom": [10.5, 10.5, 29.0], "elements": "O Si O O Si Si O O O O O Si O Si O Si O O Si O O O O Si Si O Si O Si O Si O O O Si Si O O Si O O O Si O Si O Si Si Si O O O Si Si O O O Si O O O O O O O Si O O O O O O O O O Hf Hf O O O O O O O O Hf O O O O O O O Hf O O O O O O Hf Hf O O O O Hf O Hf Hf O O O Hf Hf O O O O Hf O O O Hf O Hf O O O Hf Hf Hf O Hf O Hf O Hf Hf Hf Hf O O Hf O O Dy O Ga O Ga O O Dy Ga O Dy O Dy O O Ga O O", "tags": "10000011001001100010110110111100101010111001000100110000111000100000101021221112222212211222121221111221111112211112122111212222222222111122111111111111111111111111", "positions_angstrom": [[8.337, 9.44, 9.681], [5.124, 1.172, 6.269], [5.323, 3.706, 8.607], [8.865, 1.651, 5.972], [7.66, 2.62, 6.491], [10.136, 1.412, 6.942], [7.738, 1.245, 12.382], [4.082, 0.468, 10.41], [8.237, 4.099, 6.238], [4.528, 6.225, 8.613], [10.429, 8.053, 12.594], [8.641, 9.618, 8.099], [7.549, 8.554, 5.247], [2.945, 0.572, 11.622], [2.582, 2.131, 11.761], [0.167, 6.698, 8.633], [8.772, 8.165, 7.397], [3.753, 8.69, 9.074], [3.056, 10.092, 9.456], [9.89, 0.076, 7.82], [9.06, 4.003, 10.147], [6.062, 5.305, 16.259], [0.75, 8.021, 7.837], [9.626, 7.021, 11.593], [9.834, 9.334, 13.422], [2.434, 0.303, 8.133], [7.255, 8.626, 10.612], [8.118, 7.512, 11.406], [2.288, 3.639, 11.121], [3.355, 4.268, 10.043], [5.025, 7.752, 8.658], [9.002, 6.321, 5.428], [6.276, 2.008, 10.365], [10.246, 2.674, 7.971], [9.343, 1.44, 11.952], [6.013, 2.256, 8.804], [10.119, 0.215, 12.623], [3.163, 4.462, 7.21], [10.115, 2.87, 9.586], [2.016, 4.538, 12.418], [6.416, 9.502, 11.644], [3.552, 1.296, 5.889], [1.809, 5.321, 6.907], [3.196, 10.443, 13.14], [9.44, 5.14, 6.457], [1.423, 5.681, 8.46], [2.34, 0.419, 6.523], [8.842, 4.142, 11.758], [8.935, 7.883, 5.788], [7.305, 10.165, 7.374], [1.943, 10.082, 10.708], [9.691, 2.938, 12.522], [4.047, 4.688, 8.602], [1.264, 8.144, 6.288], [5.156, 1.198, 7.907], [0.493, 4.634, 6.187], [6.233, 7.828, 9.683], [6.513, 2.348, 11.921], [9.609, 1.498, 10.359], [9.471, 5.82, 7.934], [0.996, 1.225, 6.117], [10.416, 8.448, 5.384], [9.46, 5.547, 12.29], [2.024, 6.709, 6.041], [6.22, 2.295, 5.779], [6.49, 9.203, 6.326], [7.465, 2.416, 8.095], [5.609, 8.139, 7.182], [10.39, 7.002, 10.179], [2.268, 9.375, 6.0], [1.027, 3.322, 10.144], [5.518, 10.246, 5.592], [4.492, 5.081, 23.703], [2.958, 2.923, 18.288], [6.976, 10.33, 21.935], [8.451, 3.331, 23.322], [9.554, 6.723, 19.576], [2.926, 4.925, 16.118], [0.128, 9.451, 14.851], [1.726, 3.327, 21.936], [4.494, 8.579, 23.699], [6.973, 3.332, 21.94], [9.698, 3.339, 21.735], [4.494, 1.58, 23.7], [8.233, 6.663, 17.84], [5.861, 5.081, 22.23], [4.451, 10.332, 21.742], [5.246, 1.566, 20.106], [3.214, 8.567, 19.85], [1.726, 6.827, 21.938], [2.052, 1.575, 23.75], [9.746, 1.582, 23.688], [0.262, 10.28, 17.816], [0.613, 5.078, 22.221], [8.87, 1.448, 16.119], [7.306, 8.582, 23.751], [2.051, 5.075, 23.751], [0.273, 1.585, 20.169], [3.215, 5.12, 19.736], [2.91, 0.134, 18.494], [2.363, 1.546, 16.997], [0.616, 8.576, 22.219], [4.448, 6.833, 21.744], [5.704, 5.128, 19.974], [8.476, 8.663, 19.599], [8.396, 9.028, 16.733], [2.286, 8.508, 14.674], [10.02, 4.813, 15.661], [7.076, 8.486, 18.217], [0.616, 1.577, 22.218], [7.307, 1.58, 23.75], [3.775, 1.568, 15.707], [5.722, 3.303, 18.109], [9.746, 10.421, 19.648], [4.418, 3.423, 19.601], [2.052, 8.578, 23.75], [2.3, 9.31, 16.384], [6.975, 6.83, 21.94], [1.729, 10.328, 21.933], [4.357, 6.278, 16.313], [8.372, 5.019, 19.733], [8.25, 3.547, 17.608], [9.745, 5.083, 23.696], [9.457, 3.252, 19.554], [9.746, 8.579, 23.691], [8.452, 6.829, 23.323], [4.446, 3.336, 21.745], [9.699, 6.831, 21.734], [7.304, 5.08, 23.753], [3.197, 3.326, 23.329], [8.452, 10.329, 23.32], [5.863, 1.58, 22.228], [9.702, 10.331, 21.734], [3.198, 10.326, 23.326], [0.501, 8.662, 20.022], [6.9, 5.018, 18.11], [5.965, 10.2, 18.08], [4.298, 6.85, 19.636], [3.198, 6.826, 23.329], [5.864, 8.581, 22.228], [4.549, 10.218, 19.604], [8.386, 1.38, 19.179], [0.376, 5.15, 20.046], [1.849, 8.73, 18.349], [3.974, 7.533, 14.852], [0.251, 3.31, 18.078], [1.743, 4.97, 18.18], [5.263, 2.114, 12.863], [6.897, 10.04, 13.28], [0.374, 7.02, 17.943], [4.489, 1.002, 14.15], [5.745, 8.528, 20.083], [3.055, 6.999, 17.877], [1.456, 4.58, 14.521], [9.649, 10.306, 16.302], [7.273, 3.804, 12.073], [6.992, 1.638, 17.47], [5.603, 7.002, 18.022], [9.693, 6.943, 16.091], [1.167, 6.917, 14.911], [5.927, 0.031, 14.663], [9.836, 3.094, 16.431], [1.05, 2.479, 15.737], [8.321, 9.072, 13.815]]}, "structure_after_r2SCAN": {"cell_angstrom": [10.5, 10.5, 29.0], "elements": "O Si O O Si Si O O O O O Si O Si O Si O O Si O O O O Si Si O Si O Si O Si O O O Si Si O O Si O O O Si O Si O Si Si Si O O O Si Si O O O Si O O O O O O O Si O O O O O O O O O Hf Hf O O O O O O O O Hf O O O O O O O Hf O O O O O O Hf Hf O O O O Hf O Hf Hf O O O Hf Hf O O O O Hf O O O Hf O Hf O O O Hf Hf Hf O Hf O Hf O Hf Hf Hf Hf O O Hf O O Dy O Ga O Ga O O Dy Ga O Dy O Dy O O Ga O O", "tags": "10000011001001100010110110111100101010111001000100110000111000100000101021221112222212211222121221111221111112211112122111212222222222111122111111111111111111111111", "positions_angstrom": [[8.338, 9.457, 9.68], [5.124, 1.172, 6.269], [5.323, 3.706, 8.607], [8.865, 1.651, 5.972], [7.66, 2.62, 6.491], [10.136, 1.412, 6.942], [7.843, 1.329, 12.377], [4.185, 0.537, 10.294], [8.237, 4.099, 6.238], [4.528, 6.225, 8.613], [10.515, 8.104, 12.495], [8.641, 9.618, 8.099], [7.549, 8.554, 5.247], [3.146, 0.666, 11.577], [2.786, 2.211, 11.79], [0.167, 6.698, 8.633], [8.772, 8.165, 7.397], [3.753, 8.69, 9.074], [3.106, 10.118, 9.44], [9.89, 0.076, 7.82], [9.312, 4.145, 10.122], [6.905, 5.657, 15.816], [0.75, 8.021, 7.837], [9.645, 7.085, 11.571], [10.108, 9.46, 13.283], [2.434, 0.303, 8.133], [7.26, 8.666, 10.63], [8.128, 7.555, 11.418], [2.338, 3.617, 11.042], [3.39, 4.287, 10.016], [5.025, 7.752, 8.658], [9.002, 6.321, 5.428], [6.342, 2.021, 10.354], [10.246, 2.674, 7.971], [9.42, 1.534, 11.904], [6.013, 2.256, 8.804], [10.3, 0.333, 12.467], [3.163, 4.462, 7.21], [10.187, 2.884, 9.562], [1.98, 4.642, 12.188], [6.495, 9.561, 11.703], [3.552, 1.296, 5.889], [1.809, 5.321, 6.907], [3.536, 10.537, 13.054], [9.44, 5.14, 6.457], [1.423, 5.681, 8.46], [2.34, 0.419, 6.523], [8.994, 4.232, 11.72], [8.935, 7.883, 5.788], [7.305, 10.165, 7.374], [2.085, 10.146, 10.766], [9.814, 3.012, 12.464], [4.047, 4.688, 8.602], [1.264, 8.144, 6.288], [5.156, 1.198, 7.907], [0.493, 4.634, 6.187], [6.199, 7.889, 9.721], [6.65, 2.444, 11.872], [9.532, 1.577, 10.299], [9.471, 5.82, 7.934], [0.996, 1.225, 6.117], [10.416, 8.448, 5.384], [9.522, 5.638, 12.293], [2.024, 6.709, 6.041], [6.22, 2.295, 5.779], [6.49, 9.203, 6.326], [7.465, 2.416, 8.095], [5.609, 8.139, 7.182], [10.379, 7.054, 10.149], [2.268, 9.375, 6.0], [1.183, 3.076, 10.049], [5.518, 10.246, 5.592], [5.389, 5.443, 23.256], [3.664, 3.285, 18.117], [7.873, 10.692, 21.488], [9.348, 3.692, 22.875], [10.376, 7.071, 19.156], [3.741, 5.236, 15.786], [0.615, 9.575, 14.568], [2.623, 3.689, 21.49], [5.391, 8.941, 23.253], [7.87, 3.693, 21.493], [10.596, 3.701, 21.288], [5.391, 1.942, 23.253], [9.042, 7.05, 17.448], [6.758, 5.443, 21.783], [5.348, 10.694, 21.296], [6.135, 1.924, 19.627], [4.08, 8.898, 19.441], [2.623, 7.189, 21.492], [2.949, 1.937, 23.303], [10.643, 1.944, 23.242], [1.109, 10.874, 17.356], [1.51, 5.44, 21.775], [9.484, 1.818, 15.703], [8.203, 8.943, 23.304], [2.948, 5.437, 23.305], [1.152, 1.922, 19.71], [4.088, 5.503, 19.364], [3.659, 0.452, 18.118], [2.698, 1.987, 16.959], [1.513, 8.938, 21.772], [5.345, 7.194, 21.297], [6.587, 5.494, 19.533], [9.32, 8.983, 19.282], [9.221, 9.548, 16.586], [3.033, 8.723, 14.26], [10.695, 5.211, 15.35], [7.887, 8.837, 17.897], [1.513, 1.938, 21.772], [8.204, 1.941, 23.303], [4.072, 1.894, 15.623], [6.494, 3.694, 17.635], [10.563, 10.763, 19.218], [5.258, 3.783, 19.185], [2.949, 8.94, 23.303], [2.961, 9.446, 15.981], [7.872, 7.192, 21.493], [2.626, 10.69, 21.487], [5.175, 6.587, 15.888], [9.235, 5.373, 19.312], [9.064, 3.878, 17.267], [10.642, 5.444, 23.249], [10.318, 3.602, 19.14], [10.643, 8.941, 23.244], [9.349, 7.19, 22.876], [5.343, 3.698, 21.298], [10.596, 7.193, 21.288], [8.201, 5.442, 23.306], [4.094, 3.688, 22.882], [9.35, 10.691, 22.873], [6.76, 1.942, 21.781], [10.599, 10.693, 21.288], [4.096, 10.688, 22.879], [1.36, 9.066, 19.566], [7.722, 5.384, 17.667], [6.732, 10.524, 17.681], [5.169, 7.2, 19.208], [4.095, 7.188, 22.882], [6.761, 8.943, 21.781], [5.344, 10.586, 19.166], [9.211, 1.741, 18.829], [1.224, 5.478, 19.609], [2.71, 9.036, 17.95], [4.745, 7.796, 14.403], [1.112, 3.566, 17.621], [2.606, 5.356, 17.826], [5.406, 2.335, 12.835], [7.111, 10.101, 13.295], [1.2, 7.368, 17.547], [4.77, 1.226, 14.156], [6.601, 8.891, 19.661], [3.895, 7.312, 17.488], [2.118, 4.84, 14.303], [10.402, 10.76, 15.915], [7.418, 3.888, 11.943], [7.738, 1.955, 17.177], [6.431, 7.35, 17.577], [10.514, 7.345, 15.705], [1.894, 7.143, 14.46], [6.186, 0.215, 14.648], [10.48, 3.462, 15.999], [1.613, 2.811, 15.308], [8.625, 9.268, 13.826]]}, "notes_on_the_results": {"known_limit": "Where our DFT code holds a lanthanide's 4f shell in the core, it uses pslibrary's PAW files with an added f projector. That projector was set by agreement with VASP, so a repeat in VASP isn't wholly independent. "}, "run_times": ["melt and quench of 2 cells with the learned potential PET-MAD, 64 runs (164 atoms): 2,379 to 7,115 s each on 4 vCPUs (AMD EPYC, Intel Xeon).", "r²SCAN relaxation in our DFT code, 128 runs (164 atoms): 133 to 1,207 s each on 16 vCPUs (AMD EPYC, Intel Xeon).", "HSE06 single point in our DFT code, 4 runs (164 atoms): 446 to 975 s each on 16 vCPUs (AMD EPYC, Intel Xeon)."]}